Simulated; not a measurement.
{"material": "amorphous Zr₆₉Hf₂₄Al₇ oxynitride with 50% N", "nominal_atomic_percent": {"Al": 2.72, "Hf": 9.33, "N": 30.56, "O": 30.56, "Zr": 26.83}, "how_its_cells_were_made": "The learned potential PET-MAD-S 1.6 cooled 6 melts of about 100 atoms (starting temperature 4100 to 4500 K) at 90 to 99 K/ps, with its pressure corrected to DFT's, to 45% of their starting temperature, and then to 300 K in a few ps. VASP, in r²SCAN+rVV10 without spin, then relaxed each glass's atoms and volume at 0 K. Springs kept the hot anions from pairing. So fast a quench leaves more disorder than a real glass has, and the composition may really crystallise or unmix.", "cell": "Number 3 of 6. One cell's values scatter about the glass's.", "atoms_in_the_cell": {"Al": 2, "Hf": 9, "N": 30, "O": 30, "Zr": 27}, "structure": {"method": "A learned potential's quench, last relaxed in r²SCAN+rVV10 by our DFT code.", "cubic_cell_side_angstrom": 10.823, "positions_angstrom": {"Al": [[10.07, 7.93, 1.42], [6.3, 5.12, 4.51]], "Hf": [[3.45, 5.27, 6.1], [0.78, 5.07, 8.33], [7.41, 9.87, 1.7], [5.25, 9.87, 4.36], [2.78, 0.81, 4.72], [6.31, 1.2, 9.62], [3.87, 1.4, 1.32], [7.71, 7.75, 4.57], [7.84, 10.45, 6.3]], "N": [[3.92, 8.13, 3.39], [6.97, 6.17, 3.17], [7.19, 3.55, 4.91], [1.04, 9.22, 6.23], [6.42, 0.83, 5.27], [0.26, 1.26, 4.68], [9.13, 9.45, 5.09], [10.36, 3.74, 7.19], [7.29, 3.26, 1.93], [2.28, 1.39, 6.82], [1.96, 10.19, 3.54], [1.85, 6.26, 5.32], [6.51, 8.92, 5.91], [2.41, 2.94, 4.37], [4.35, 5.37, 1.37], [7.85, 1.37, 7.7], [10.61, 0.81, 1.92], [4.4, 6.85, 6.95], [0.52, 9.78, 9.02], [0.64, 8.96, 0.76], [4.48, 0.75, 3.37], [9.99, 3.52, 1.67], [6.51, 8.84, 3.15], [9.52, 6.63, 5.28], [3.8, 7.89, 0.54], [7.54, 2.69, 10.19], [7.87, 4.54, 7.95], [10.26, 4.62, 9.83], [4.65, 2.39, 10.43], [3.73, 9.83, 5.9]], "O": [[2.16, 2.62, 1.49], [6.06, 9.86, 8.89], [8.76, 9.31, 7.8], [9.32, 7.71, 10.52], [3.52, 9.37, 8.75], [2.2, 1.12, 9.49], [7.11, 7.18, 8.73], [5.01, 4.05, 6.92], [9.95, 6.34, 2.13], [10.35, 4.07, 4.49], [2.19, 4.16, 9.82], [5.06, 5.19, 9.55], [7.53, 5.45, 0.32], [5.04, 1.59, 8.0], [1.43, 6.32, 0.44], [2.91, 10.48, 0.75], [0.9, 7.93, 3.37], [2.03, 6.71, 8.79], [6.43, 8.49, 0.43], [10.2, 1.66, 10.12], [9.12, 9.05, 2.33], [6.97, 6.11, 5.83], [4.54, 5.04, 4.37], [4.84, 2.98, 2.26], [7.77, 0.8, 2.59], [5.58, 0.2, 0.66], [2.3, 4.05, 7.29], [10.27, 6.77, 8.2], [8.08, 10.66, 10.65], [1.4, 4.8, 2.61]], "Zr": [[3.32, 4.21, 2.91], [2.42, 8.29, 4.96], [2.03, 10.36, 7.68], [6.41, 2.39, 6.61], [5.31, 7.29, 2.11], [0.52, 2.55, 2.98], [8.65, 5.82, 9.47], [10.15, 8.29, 6.58], [3.28, 2.53, 8.63], [4.56, 9.49, 10.49], [7.84, 8.95, 9.53], [0.74, 0.2, 10.73], [10.68, 10.34, 3.62], [3.39, 6.05, 10.45], [6.03, 5.65, 7.78], [0.3, 6.02, 3.98], [6.4, 2.05, 3.45], [8.85, 4.71, 5.94], [9.07, 2.73, 8.73], [5.83, 3.93, 0.48], [2.35, 8.79, 1.97], [0.63, 7.92, 9.74], [0.94, 2.76, 5.97], [8.84, 1.94, 1.04], [0.79, 4.4, 0.58], [8.35, 4.97, 2.09], [4.93, 8.79, 7.26]]}}, "density": {"method": "The volume that VASP's r²SCAN+rVV10 gave after the learned potential's quench.", "known_error": "It was 4% from the measured density (root mean square) in 45 oxide glasses and dense films.", "g_per_cm3": 6.58}, "thermal_conductivity": {"method": "Calculated by the harmonic theory of Allen and Feldman, in r²SCAN+rVV10 without spin, by our plane-wave PAW DFT code. That relaxed the cell's atoms again at its volume, to 0.003 eV/Å, and found its force constants by perturbation theory, at 500 eV and Γ. They were interpolated to 4×4×4 wavevectors, with the long-ranged forces of the Born charges. A mode's diffusivity sums its couplings to the others by the heat flux, and we gave that sum's delta function a Gaussian's standard deviation of 1.2 meV, which is four spacings of the lower half of the modes. The modes have Bose–Einstein statistics, and the structure is frozen at every temperature. Anharmonicity, the long free paths of sound waves, any electrons' heat and a film's interfaces are left out.", "known_error": "It usually reads low, and it failed its check on films. For about 55 bulk oxide glasses at room temperature, it gave a median 0.8 of the measured value, and 0.65 to 1.1 for eight in ten. About a quarter of those were measured as diffusivities, which we multiplied by our own heat capacities. For 19 oxide and nitride films the median was 0.8 too, but that range was 0.5 to 1.6, and it predicted the changes between one laboratory's films no better than assuming none. In–Zn and In–Ga–Zn oxides read 0.45 to 0.75, and no oxide of Hf or Zr could be checked. Other temperatures are nearly unchecked, and the cold values can be much lower still, as Si₃N₄'s was at 100 K.", "at_300_k_w_per_m_k": 0.907, "along_x_y_and_z_at_300_k_w_per_m_k": [0.889, 0.87, 0.962], "by_temperature_w_per_m_k": {"100 K": 0.436, "150 K": 0.614, "200 K": 0.746, "250 K": 0.84, "300 K": 0.907, "400 K": 0.991, "500 K": 1.04, "600 K": 1.06}}, "dielectric_response": {"method": "Perturbation theory in r²SCAN+rVV10 by our DFT code, on a shifted 2×2×2 mesh, with the ions' part from the harmonic modes at Γ. One soft mode can dominate that part in a cell.", "known_error": "These weren't themselves checked against measurements. In 356 oxide cells both constants were a median 2% above those of a method in VASP, whose static constant erred by about 25% against measured oxides. That one was 1.6 to 1.8 times too high for five of nine films with much La or Zr, and only 0.4 to 0.6 of the four highest measured constants, those of Nb₂O₅, SrTa₂O₆, LaLuO₃ and a bismuth borate.", "electronic_dielectric_constant": 6.33, "static_dielectric_constant": 26.8, "mean_born_charges_e": {"Al": 2.94, "Hf": 4.77, "N": -3.45, "O": -2.76, "Zr": 5.08}}, "run_times": ["r²SCAN+rVV10 relaxation, perturbation theory with a field and Allen–Feldman sums in our DFT code (98 atoms): 615 s on 16 vCPUs (AMD EPYC)."]}